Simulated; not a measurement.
{"series": "surface segregation, as the dopant changes (its sublattice: cation sites; crystal: AlN; face: (0001)-2×2 with metal adatoms; cover: none)", "what_changes": "the dopant", "about": "These values are gathered from the members' own records, and the series may have further members that aren't given here. A pair of members is compared in the methods that have both. The methods disagree on it if two put it in opposite orders, each by more than any stated margin, and it's otherwise too close to tell if one is within that margin. Signs are counted likewise. A percentage is null where the mean size is within the margin. Agreement between methods doesn't show that they're right.", "quantities": [{"quantity": "the segregation energy from a deep layer to the lowest site in the outermost layer of the atoms that it replaces, with any cover left in place, in eV", "methods_and_checks": ["Plane-wave PAW DFT on slabs in VASP 6.6.1, with no zero-point terms. The structures were relaxed with r²SCAN+rVV10, and any other method is a single point on those. This sort of step missed our check against measurements. Against 6 measured segregation enthalpies on Si(001) and Ge(001), r²SCAN+rVV10 was off by 0.29 eV on average (53% of their mean size), and too low in 4. On the same structures the error was 0.30 eV (53%) in HSE06-D3(BJ), 0.26 eV (47%) in rev-vdW-DF2, 0.28 eV (51%) in RPBE. Of 9 differences over 0.3 eV between those cases, r²SCAN+rVV10 had the right sign in 8, and was off by 0.39 eV (72%) on average. The references are all one laboratory's, from growth that may not have reached equilibrium, and no compound was checked. These checks, and any counts of repeated searches, are from calculations in our DFT code, another code. On our DFT code's structures for 81 cases, VASP's barriers and energies differed from that code's by a mean 0.016 eV in r²SCAN+rVV10 (1.4% of their mean size), by 0.009 eV or less in HSE06-D3(BJ) and RPBE (under 1%), and by 0.031 eV in rev-vdW-DF2 (3%). In the 38 quickest of 64 cases that were repeated whole, r²SCAN+rVV10's values differed by a median 0.013 eV (1%). But three of those searches ended with another path or site, and had values up to fourfold, or 1.5 eV, apart. RPBE has no dispersion term, so can put a state that dispersion binds, as it does a large adsorbed molecule, far too high. The methods' agreement is therefore also counted without it. "], "members": [{"member": "Ga", "r²SCAN+rVV10": -2.46, "HSE06-D3(BJ)": -2.36, "rev-vdW-DF2": -2.43, "RPBE": -2.45}, {"member": "In", "r²SCAN+rVV10": -3.86, "HSE06-D3(BJ)": -3.73, "rev-vdW-DF2": -3.84, "RPBE": -3.91}, {"member": "Y", "note": "Its own record lists a doubt.", "r²SCAN+rVV10": -0.5, "HSE06-D3(BJ)": -0.28, "rev-vdW-DF2": -0.51, "RPBE": -0.73}], "agreement": {"margin": 0.03, "all methods but RPBE": {"on_each_member's_sign": {"agree": 3, "disagree": 0}, "on_each_pair's_order": {"agree": 3, "disagree": 0}}, "all methods": {"on_each_member's_sign": {"agree": 3, "disagree": 0}, "on_each_pair's_order": {"agree": 3, "disagree": 0}}, "HSE06-D3(BJ) against r²SCAN+rVV10": {"on_each_member's_sign": {"agree": 3, "disagree": 0}, "on_each_pair's_order": {"agree": 3, "disagree": 0}, "mean_difference": 0.15, "mean_absolute_difference_as_percent_of_the_mean_size": 6.6, "mean_absolute_difference_in_changes_between_members_as_percent_of_their_mean_size": 3.6}, "rev-vdW-DF2 against r²SCAN+rVV10": {"on_each_member's_sign": {"agree": 3, "disagree": 0}, "on_each_pair's_order": {"agree": 3, "disagree": 0}, "mean_difference": 0.0133, "mean_absolute_difference_as_percent_of_the_mean_size": 0.9, "mean_absolute_difference_in_changes_between_members_as_percent_of_their_mean_size": 1.2}, "RPBE against r²SCAN+rVV10": {"on_each_member's_sign": {"agree": 3, "disagree": 0}, "on_each_pair's_order": {"agree": 3, "disagree": 0}, "mean_difference": -0.09, "mean_absolute_difference_as_percent_of_the_mean_size": 4.3, "mean_absolute_difference_in_changes_between_members_as_percent_of_their_mean_size": 7.1}}}, {"quantity": "the segregation energy from a deep layer to the lowest site in the second outermost layer of the atoms that it replaces, with any cover left in place, in eV", "methods_and_checks": ["Plane-wave PAW DFT on slabs in VASP 6.6.1, with no zero-point terms. The structures were relaxed with r²SCAN+rVV10, and any other method is a single point on those. This sort of step missed our check against measurements. Against 6 measured segregation enthalpies on Si(001) and Ge(001), r²SCAN+rVV10 was off by 0.29 eV on average (53% of their mean size), and too low in 4. On the same structures the error was 0.30 eV (53%) in HSE06-D3(BJ), 0.26 eV (47%) in rev-vdW-DF2, 0.28 eV (51%) in RPBE. Of 9 differences over 0.3 eV between those cases, r²SCAN+rVV10 had the right sign in 8, and was off by 0.39 eV (72%) on average. The references are all one laboratory's, from growth that may not have reached equilibrium, and no compound was checked. These checks, and any counts of repeated searches, are from calculations in our DFT code, another code. On our DFT code's structures for 81 cases, VASP's barriers and energies differed from that code's by a mean 0.016 eV in r²SCAN+rVV10 (1.4% of their mean size), by 0.009 eV or less in HSE06-D3(BJ) and RPBE (under 1%), and by 0.031 eV in rev-vdW-DF2 (3%). In the 38 quickest of 64 cases that were repeated whole, r²SCAN+rVV10's values differed by a median 0.013 eV (1%). But three of those searches ended with another path or site, and had values up to fourfold, or 1.5 eV, apart. RPBE has no dispersion term, so can put a state that dispersion binds, as it does a large adsorbed molecule, far too high. The methods' agreement is therefore also counted without it. "], "members": [{"member": "Ga", "r²SCAN+rVV10": -0.84, "HSE06-D3(BJ)": -0.79, "rev-vdW-DF2": -0.84, "RPBE": -0.83}, {"member": "In", "r²SCAN+rVV10": -1.92, "HSE06-D3(BJ)": -1.81, "rev-vdW-DF2": -1.89, "RPBE": -1.89}, {"member": "Y", "note": "Its own record lists a doubt.", "r²SCAN+rVV10": -3.18, "HSE06-D3(BJ)": -3.0, "rev-vdW-DF2": -2.83, "RPBE": -2.94}], "agreement": {"margin": 0.03, "all methods but RPBE": {"on_each_member's_sign": {"agree": 3, "disagree": 0}, "on_each_pair's_order": {"agree": 3, "disagree": 0}}, "all methods": {"on_each_member's_sign": {"agree": 3, "disagree": 0}, "on_each_pair's_order": {"agree": 3, "disagree": 0}}, "HSE06-D3(BJ) against r²SCAN+rVV10": {"on_each_member's_sign": {"agree": 3, "disagree": 0}, "on_each_pair's_order": {"agree": 3, "disagree": 0}, "mean_difference": 0.113, "mean_absolute_difference_as_percent_of_the_mean_size": 5.7, "mean_absolute_difference_in_changes_between_members_as_percent_of_their_mean_size": 5.6}, "rev-vdW-DF2 against r²SCAN+rVV10": {"on_each_member's_sign": {"agree": 3, "disagree": 0}, "on_each_pair's_order": {"agree": 3, "disagree": 0}, "mean_difference": 0.127, "mean_absolute_difference_as_percent_of_the_mean_size": 6.4, "mean_absolute_difference_in_changes_between_members_as_percent_of_their_mean_size": 15.0}, "RPBE against r²SCAN+rVV10": {"on_each_member's_sign": {"agree": 3, "disagree": 0}, "on_each_pair's_order": {"agree": 3, "disagree": 0}, "mean_difference": 0.0933, "mean_absolute_difference_as_percent_of_the_mean_size": 4.7, "mean_absolute_difference_in_changes_between_members_as_percent_of_their_mean_size": 9.8}}}]}